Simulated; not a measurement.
{"formula": "Tb2Ni2Al", "space_group": "Immm", "property": "phonon spectrum", "method": {"name": "harmonic phonons by finite displacements in r²SCAN", "program": "Our DFT code for the forces and phonopy 4.13 for the interpolation, with our own scripts for the force constants and sums", "known_error": "In our tests on crystals that r²SCAN makes metals without moments, the entropy at 298 K was typically 2% from the measured one and at worst 13% too low (13 crystals), the highest optical frequency at Γ, without any longitudinal shift, typically 4% and at worst 14% (14), and the zone's boundary wasn't tested."}, "notes": ["The force constants are from frozen waves at 12 distinct wavevectors, on a superlattice that is at least 13 Å across.", "The electrons are smeared by 0.15 eV, which weakens any anomaly that comes from the Fermi surface.", "The sums over the modes are given whether or not the crystal survives to each temperature, and leave out anharmonicity, thermal expansion and the electrons' part.", "The sums also lack the part of the 4f electrons that are held in the core.", "The k-points can move a metal's low modes far: in our tests a denser mesh raised one by half in one metal, and made a large imaginary one real in another.", "An instability that the Fermi surface causes between the calculated wavevectors could be missed, as could a weak one to a uniform strain.", "The Debye temperature is that of a Debye spectrum with the same mean frequency, and can lie far from the usual one, which rests on the sound waves.", "The dispersion's lines are in the reciprocal axes of the conventional cell, and run from Γ up to the wave that doubles the primitive cell. A point with * is interpolated, which is least sure for the lowest branches, and can make a real mode imaginary.", "Wavevectors q are in the reciprocal axes of the conventional cell.", "Our tests of these vibrations against measurement had no crystal with a partly filled 4f shell in the core.", "The remaining notes are on the crystal's structure and ground state.", "Tb is calculated as trivalent, with its 4f electrons held in the core, so their moment and levels are left out. Its PAW file is pslibrary's, regenerated with an added f projector that was set by agreement with VASP."], "caution": "The crystal's structure or ground state is in some doubt; see the notes after the results.", "values": {"has_imaginary_modes": false, "highest_frequency_cm-1": 300, "optical_frequencies_at_gamma_cm-1": [100, 113, 115, 124, 126, 128, 151, 154, 167, 231, 281, 300], "frequencies_at_zone_boundary_cm-1": {"q = (0, 0, 1)": [59, 68, 74, 75, 94, 113, 120, 122, 136, 143, 151, 162, 229, 279, 298], "q = (1/2, 0, 1/2)": [61, 76, 90, 94, 103, 103, 114, 129, 152, 153, 157, 173, 225, 281, 297], "q = (0, 1/2, 1/2)": [61, 78, 79, 83, 95, 106, 117, 132, 136, 137, 143, 161, 231, 279, 298], "q = (1/2, 1/2, 0)": [61, 70, 78, 96, 100, 113, 119, 121, 143, 153, 158, 165, 221, 285, 291]}, "dispersion_cm-1": {"(ζ, 0, 0)": {"ζ = 0": [0, 0, 0, 100, 113, 115, 124, 126, 128, 151, 154, 167, 231, 281, 300], "ζ = 1/4*": [42, 50, 71, 97, 104, 111, 121, 121, 132, 152, 160, 163, 221, 280, 299], "ζ = 1/2": [70, 78, 83, 88, 105, 106, 119, 123, 149, 152, 159, 173, 212, 280, 296], "ζ = 3/4*": [63, 78, 82, 87, 88, 113, 123, 125, 142, 151, 155, 158, 224, 279, 300], "ζ = 1": [59, 68, 74, 75, 94, 113, 120, 122, 136, 143, 151, 162, 229, 279, 298]}, "(0, ζ, 0)": {"ζ = 0": [0, 0, 0, 100, 113, 115, 124, 126, 128, 151, 154, 167, 231, 281, 300], "ζ = 1/4*": [25, 40, 61, 95, 106, 112, 119, 126, 130, 147, 149, 166, 231, 280, 299], "ζ = 1/2": [53, 73, 86, 87, 89, 107, 124, 127, 134, 137, 142, 162, 232, 279, 297], "ζ = 3/4*": [61, 69, 79, 84, 92, 119, 121, 124, 131, 141, 145, 159, 230, 278, 298], "ζ = 1": [59, 68, 74, 75, 94, 113, 120, 122, 136, 143, 151, 162, 229, 279, 298]}, "(0, 0, ζ)": {"ζ = 0": [0, 0, 0, 100, 113, 115, 124, 126, 128, 151, 154, 167, 231, 281, 300], "ζ = 1/4*": [15, 21, 39, 93, 110, 110, 125, 127, 130, 150, 152, 166, 230, 279, 300], "ζ = 1/2": [33, 39, 73, 86, 100, 105, 120, 129, 133, 148, 151, 164, 228, 278, 299], "ζ = 3/4*": [53, 53, 75, 87, 98, 107, 115, 126, 136, 145, 150, 162, 228, 278, 298], "ζ = 1": [59, 68, 74, 75, 94, 113, 120, 122, 136, 143, 151, 162, 229, 279, 298]}}, "density_of_states": {"bin_width_cm-1": 20, "percent_of_modes": [0, 1, 4, 11, 13, 16, 12, 16, 6, 0, 1, 6, 0, 3, 10, 0]}, "mean_frequency_cm-1": 143, "mean_frequency_by_element_cm-1": {"Tb": 93, "Ni": 137, "Al": 256}, "debye_temperature_of_the_mean_frequency_K": 275, "widest_gap_cm-1": 46, "branch_groups": [{"branches": 12, "range_cm-1": [0, 173], "kinetic_energy_percent": {"Tb": 49, "Ni": 49}}, {"branches": 1, "range_cm-1": [212, 232], "kinetic_energy_percent": {"Al": 95}}, {"branches": 2, "range_cm-1": [278, 300], "kinetic_energy_percent": {"Al": 92}}], "zero_point_energy_meV_per_atom": 26.7, "vibrational_free_energy_meV_per_atom": {"50 K": 26, "100 K": 21, "200 K": -2, "298 K": -36, "600 K": -183, "1000 K": -438}, "vibrational_entropy_J_per_K_mol_atoms": {"50 K": 4.8, "100 K": 14.3, "200 K": 28.4, "298 K": 37.7, "600 K": 54.7, "1000 K": 67.3}, "isochoric_heat_capacity_J_per_K_mol_atoms": {"50 K": 9.5, "100 K": 17.6, "200 K": 22.5, "298 K": 23.8, "600 K": 24.6, "1000 K": 24.8}, "isochoric_specific_heat_at_298_K_J_per_g_K": 0.257, "mean_on_site_force_constant_N_per_m": {"Tb": 91, "Ni": 69, "Al": 108}, "rms_displacement_along_one_axis_at_298_K_Å": {"Tb": 0.09, "Ni": 0.098, "Al": 0.086}, "rms_displacement_along_one_axis_at_0_K_Å": {"Tb": 0.036, "Ni": 0.048, "Al": 0.052}, "rms_displacement_by_axis_at_298_K_Å": {"Tb": {"a": 0.093, "b": 0.085, "c": 0.092}, "Ni": {"a": 0.087, "b": 0.104, "c": 0.103}, "Al": {"a": 0.081, "b": 0.082, "c": 0.095}}}, "structure": {"cell": {"a": 4.171, "b": 5.369, "c": 8.31}, "sites": [["Tb", "4i", 0, 0, 0.298], ["Ni", "4g", 0, 0.2651, 0], ["Al", "2b", 0, 0.5, 0.5]], "relaxed_in": "r²SCAN", "starting_structure": "a calculated one from the Materials Project"}, "ground_state": {"method": "r²SCAN", "program": "our DFT code", "energy_above_hull_meV_per_atom": 0, "magnetic_order_without_4f_moments": "none"}, "notes_on_the_results": {"notes": ["The zone's boundary is listed only where a wave doubles the cell. The softest mode there has 100% of its kinetic energy on Tb, and moves the atoms mostly along a. Tb moves furthest.", "The remaining notes are on the crystal's structure and ground state.", "Learned potentials relaxed some other structures of this formula and put them higher, and DFT didn't calculate them, so one may still be lower."]}, "run_times": {"this_property": ["Our DFT code, r²SCAN single point (5 atoms, 1,152 k-points): 42 s on 4 vCPUs (Intel Xeon).", "Our DFT code, r²SCAN single point, 54 runs: from 32 s (5 atoms, 1,152 k-points) to 5.1 min (20 atoms, 288 k-points) on 16 vCPUs, summing to 2.0 h.", "phonopy, phonon spectrum and thermal properties from given force constants (5 atoms): 2 s on 4 vCPUs (AMD EPYC).", "phonopy, phonon density of states from given force constants (5 atoms): 1 s on 4 vCPUs (AMD EPYC).", "phonopy, phonon dispersion from given force constants (5 atoms): 2 s on 4 vCPUs (AMD EPYC).", "Together these used 32 vCPU-hours."]}}